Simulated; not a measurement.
{"material": "amorphous SiO₂/largely crystalline HfO₂ with an oxide layer of 75% Sr and 25% Ge", "family": "dipole layers between amorphous silica and largely crystalline hafnia", "design": {"dopant": "Ge", "codopant": "Sr", "share": 75}, "added_cations_1e14_per_cm2": {"Ge": 1.81, "Sr": 5.44}, "method": "Learned potentials made this structure. NEP89 quenched the two films, and PET-MAD relaxed them, and then, with every mass set to 25 u, melted the middle of the stack at 5000 K, held it at 3200 K for 4.5 ps, cooled it to 1400 K in 9 ps and then to 100 K, and relaxed it. r²SCAN at 500 eV (PAW, Γ point, dipole correction) then relaxed it for up to 12 steps, towards 0.12 eV/Å. Atoms tagged 0 stayed where the potentials put them, and those tagged 2 moved as one body. The undoped stacks' and crystalline oxides' values were calculated beforehand in the DFT code, with the same PAW files. A threshold shift is the vacuum step of a blank, which is the same stack with a layer of HfO₂, less this stack's.", "check_against_measurements": "This method missed its check: for six elements, differences between mean shifts were 0.32 V off, where 0.25 was allowed and predicting no change gives 0.44. That supports a large change's direction, and not its size. The other quantities are unchecked. No measured shift was compared for Ge. Measured with Sr alone, in other stacks: the most negative of five caps of unknown dose (Kirsch et al., Applied Physics Letters, 2008), whose shifts were 0.25 to 0.6 V in size (Sivasubramani et al., VLSI Symposium 2007).", "limits": "There is no silicon channel, gate metal or fixed charge, and the layer was put at the interface by hand. The potentials have no explicit long-range electrostatics. PET-MAD's energies favour large dipoles more than r²SCAN's do, so it probably exaggerates differences between layers. The slab's free faces can set its gap. The melt's height is fixed by an assumed volume for each oxide, which the added thickness mostly repeats.", "note": "This is one small glass. Its step scatters from glass to glass by 0.6 to 1.2 V, depending on the layer, so only the mean of many is a prediction. A state's shares are as the DFT code divides it among the atoms, and another division would give other shares.", "zero_of_the_shifts": "The blank only adds HfO₂ to HfO₂, which should shift nothing, yet its vacuum step lies 0.26 ± 0.05 V from that of the stack with no layer, for an unknown cause. So the zero of these shifts is unsure by about that much, and those from the blank were mostly more negative than the measured ones.", "threshold_shift_of_all_cells_V": {"mean": -0.923, "standard_error": 0.083, "cells": 128, "mean_from_the_stack_with_no_layer": -0.659}, "r2SCAN": {"vacuum_step_hafnia_less_silica_eV": -0.826, "slab_gap_eV": 3.776, "highest_filled_state_shares": {"Si": 0.03, "O": 0.94, "Hf": 0.01, "Sr": 0.01, "Ge": 0.0}, "lowest_empty_state_shares": {"Si": 0.07, "O": 0.62, "Hf": 0.07, "Sr": 0.14, "Ge": 0.11}, "threshold_shift_V": -0.025, "largest_force_left_eV_per_angstrom": 0.67, "dopants": {"Ge": {"effective_coordination_number": 3.96, "oxygen_bond_angstrom": 1.753, "share_of_its_oxygens_on_Si": 0.75, "share_of_its_oxygens_on_Hf": 0.12}, "Sr": {"effective_coordination_number": 5.03, "oxygen_bond_angstrom": 2.494, "share_of_its_oxygens_on_Si": 0.48, "share_of_its_oxygens_on_Hf": 0.6}}, "Si_O_Si_bridges": 41, "oxygens_on_one_Si": 15, "O_O_bonds": 0}, "structure_from_the_learned_potentials": {"cell_angstrom": [10.5, 10.5, 29.0], "elements": "Si O Si O O O O O O Si O O O O Si Si O Si O Si O O O O Si O Si Si O O Si O O Si Si Si O O O Si O Si O O O Si Si Si Si O O O O O O O O O O O Si Si O O Si O O Si O O O O O O O Hf Hf O O Hf O O O Hf O O Hf O Hf O O Hf O Hf O O Hf Hf O O Hf O O Hf O O O O Hf Hf Hf O O O O O Hf O Hf O O O O O O O O Hf Hf O O O Hf Hf Hf O O O O O O Hf Hf O Sr O Sr O O O O Sr Ge Sr O O O Sr Ge Sr O O", "tags": "000101000011010100011110011110011111011001010010000110010001110111100011112121111121212121212111112212112121222211122122222112111221221212221222111111111111111111", "positions_angstrom": [[9.522, 5.212, 6.403], [1.116, 10.161, 7.614], [8.882, 2.516, 6.396], [1.601, 10.245, 11.823], [2.77, 6.05, 5.57], [8.098, 4.559, 12.161], [8.828, 3.955, 5.619], [6.67, 3.954, 8.969], [2.35, 8.626, 5.688], [1.227, 9.735, 6.024], [8.165, 0.405, 16.142], [10.081, 5.894, 12.58], [7.623, 1.512, 6.129], [4.305, 8.23, 10.082], [9.323, 7.994, 6.343], [3.496, 4.392, 9.106], [2.025, 3.406, 5.308], [4.542, 7.228, 8.854], [2.175, 1.933, 7.359], [2.841, 0.477, 11.11], [8.543, 0.371, 10.742], [0.807, 1.86, 9.569], [2.53, 2.072, 11.53], [5.944, 7.46, 8.035], [6.15, 8.318, 6.655], [4.224, 10.356, 11.67], [7.374, 9.751, 15.277], [9.757, 7.627, 9.492], [2.83, 0.339, 9.495], [8.635, 5.38, 7.771], [1.447, 2.0, 5.902], [9.66, 6.196, 10.216], [6.542, 2.428, 10.985], [0.648, 8.957, 11.891], [9.605, 4.849, 11.326], [1.364, 2.955, 10.664], [1.71, 0.561, 5.181], [4.357, 3.08, 9.548], [5.898, 8.236, 12.216], [3.375, 7.465, 6.139], [9.518, 6.581, 5.56], [7.31, 3.106, 12.323], [7.717, 8.217, 6.235], [4.362, 5.718, 9.447], [3.365, 7.484, 7.764], [2.111, 4.739, 6.284], [3.153, 2.574, 16.758], [8.258, 4.146, 8.746], [6.875, 0.624, 7.295], [3.033, 4.495, 7.58], [9.944, 7.774, 7.849], [6.252, 9.891, 10.083], [0.339, 3.686, 11.669], [5.924, 9.937, 6.747], [8.842, 2.826, 7.994], [8.346, 8.378, 9.845], [4.935, 7.755, 5.684], [0.576, 4.932, 6.783], [10.242, 9.147, 5.654], [3.621, 1.426, 17.899], [7.807, 9.896, 9.672], [5.914, 2.644, 9.48], [5.98, 1.523, 8.288], [9.07, 3.91, 10.08], [5.217, 9.122, 11.105], [0.385, 8.468, 10.356], [1.379, 7.898, 12.876], [1.67, 0.915, 8.511], [10.326, 1.927, 6.024], [8.086, 10.448, 8.14], [2.163, 4.215, 10.01], [3.065, 3.854, 17.871], [6.602, 1.219, 18.172], [2.494, 5.421, 13.658], [1.409, 4.677, 23.815], [10.165, 7.902, 16.217], [8.414, 6.122, 22.285], [9.886, 1.358, 18.09], [8.449, 8.991, 19.985], [10.129, 7.853, 19.646], [7.413, 10.162, 13.634], [10.284, 4.015, 18.108], [6.657, 2.286, 21.809], [10.165, 2.556, 19.663], [1.402, 2.233, 23.752], [6.58, 6.352, 18.157], [3.158, 3.529, 23.391], [1.353, 6.368, 20.13], [6.659, 3.536, 23.395], [9.759, 9.459, 12.658], [4.912, 9.927, 23.811], [3.105, 2.449, 19.754], [10.156, 7.529, 21.794], [3.165, 7.881, 19.617], [8.355, 1.168, 20.15], [1.448, 1.227, 20.07], [8.354, 10.473, 18.424], [5.056, 10.278, 18.491], [6.662, 10.256, 21.998], [8.415, 9.934, 23.809], [6.59, 2.537, 19.698], [3.162, 5.0, 21.999], [5.799, 9.631, 15.631], [6.774, 7.758, 19.69], [10.159, 10.255, 21.988], [8.338, 3.642, 19.684], [3.157, 2.279, 21.803], [8.289, 4.269, 16.313], [4.912, 0.87, 22.289], [10.162, 8.783, 23.377], [1.41, 0.867, 22.276], [10.151, 2.283, 21.797], [0.231, 6.355, 15.095], [1.487, 3.729, 19.928], [8.469, 6.416, 20.01], [8.41, 2.241, 23.761], [4.912, 6.118, 22.288], [9.793, 9.086, 17.895], [3.164, 8.781, 23.381], [6.672, 7.534, 21.803], [3.166, 7.527, 21.799], [3.164, 10.252, 21.991], [4.906, 4.679, 23.819], [1.423, 8.837, 19.656], [4.942, 8.907, 19.984], [1.412, 7.486, 23.747], [4.857, 1.101, 20.139], [1.392, 5.191, 18.535], [8.246, 4.965, 18.115], [8.422, 7.49, 23.76], [6.661, 5.007, 22.006], [8.508, 2.026, 12.876], [8.41, 0.874, 22.283], [1.411, 6.113, 22.28], [4.891, 5.178, 18.591], [4.905, 2.236, 23.765], [6.385, 3.857, 18.065], [4.917, 7.487, 23.758], [8.411, 4.684, 23.816], [10.161, 5.0, 21.995], [4.929, 6.39, 20.161], [6.667, 8.784, 23.387], [10.158, 3.53, 23.387], [1.413, 9.927, 23.802], [3.622, 8.442, 15.469], [1.253, 8.914, 15.873], [7.904, 7.28, 12.997], [6.193, 3.276, 13.452], [10.331, 6.59, 17.915], [4.781, 3.689, 19.964], [8.328, 8.37, 15.319], [3.785, 3.504, 13.332], [1.02, 6.26, 13.529], [6.571, 2.547, 15.855], [3.55, 9.1, 17.857], [1.728, 2.127, 16.225], [4.232, 2.906, 15.648], [9.963, 2.623, 15.971], [8.561, 0.299, 12.485], [1.417, 10.452, 17.777], [3.172, 6.367, 18.162], [6.722, 9.166, 18.184]]}, "structure_after_r2SCAN": {"cell_angstrom": [10.5, 10.5, 29.0], "elements": "Si O Si O O O O O O Si O O O O Si Si O Si O Si O O O O Si O Si Si O O Si O O Si Si Si O O O Si O Si O O O Si Si Si Si O O O O O O O O O O O Si Si O O Si O O Si O O O O O O O Hf Hf O O Hf O O O Hf O O Hf O Hf O O Hf O Hf O O Hf Hf O O Hf O O Hf O O O O Hf Hf Hf O O O O O Hf O Hf O O O O O O O O Hf Hf O O O Hf Hf Hf O O O O O O Hf Hf O Sr O Sr O O O O Sr Ge Sr O O O Sr Ge Sr O O", "tags": "000101000011010100011110011110011111011001010010000110010001110111100011112121111121212121212111112212112121222211122122222112111221221212221222111111111111111111", "positions_angstrom": [[9.522, 5.212, 6.403], [1.116, 10.161, 7.614], [8.882, 2.516, 6.396], [1.619, 10.328, 11.874], [2.77, 6.05, 5.57], [8.067, 4.67, 11.928], [8.828, 3.955, 5.619], [6.67, 3.954, 8.969], [2.35, 8.626, 5.688], [1.227, 9.735, 6.024], [7.339, 0.71, 15.452], [9.999, 5.681, 12.816], [7.623, 1.512, 6.129], [4.264, 8.263, 10.03], [9.323, 7.994, 6.343], [3.488, 4.41, 9.096], [2.025, 3.406, 5.308], [4.542, 7.228, 8.854], [2.175, 1.933, 7.359], [2.858, 0.499, 11.112], [8.558, 0.474, 10.592], [0.784, 1.886, 9.523], [2.535, 2.107, 11.456], [5.944, 7.46, 8.035], [6.15, 8.318, 6.655], [4.222, 10.345, 11.645], [6.701, 9.966, 14.589], [9.773, 7.715, 9.514], [2.818, 0.346, 9.495], [8.635, 5.38, 7.771], [1.447, 2.0, 5.902], [9.915, 6.326, 10.343], [6.527, 2.381, 10.898], [0.448, 9.229, 11.884], [9.668, 4.932, 11.304], [1.348, 2.956, 10.618], [1.71, 0.561, 5.181], [4.339, 3.095, 9.52], [5.714, 8.043, 12.163], [3.375, 7.465, 6.139], [9.518, 6.581, 5.56], [7.185, 3.29, 12.115], [7.717, 8.217, 6.235], [4.372, 5.718, 9.459], [3.365, 7.484, 7.764], [2.111, 4.739, 6.284], [2.619, 3.279, 15.968], [8.258, 4.146, 8.746], [6.875, 0.624, 7.295], [3.033, 4.495, 7.58], [9.944, 7.774, 7.849], [6.262, 9.849, 10.124], [0.364, 3.709, 11.652], [5.924, 9.937, 6.747], [8.842, 2.826, 7.994], [8.305, 8.353, 9.798], [4.935, 7.755, 5.684], [0.576, 4.932, 6.783], [10.242, 9.147, 5.654], [2.913, 2.146, 17.172], [7.798, 9.885, 9.662], [5.885, 2.645, 9.431], [5.98, 1.523, 8.288], [9.198, 4.036, 9.999], [5.189, 9.083, 11.114], [0.255, 8.761, 10.329], [1.005, 8.032, 12.802], [1.67, 0.915, 8.511], [10.326, 1.927, 6.024], [8.086, 10.448, 8.14], [2.177, 4.252, 10.035], [2.508, 4.613, 16.982], [5.917, 1.923, 17.437], [2.545, 5.963, 13.657], [0.718, 5.432, 23.007], [9.623, 8.482, 15.589], [7.723, 6.877, 21.477], [9.133, 2.129, 17.161], [7.775, 9.719, 19.17], [9.462, 8.609, 18.905], [6.906, 10.43, 12.989], [9.588, 4.753, 17.276], [5.966, 3.041, 21.001], [9.486, 3.264, 18.794], [0.711, 2.988, 22.944], [5.892, 7.1, 17.355], [2.467, 4.284, 22.583], [0.706, 7.112, 19.269], [5.968, 4.291, 22.588], [9.674, 9.891, 12.698], [4.221, 10.683, 23.004], [2.418, 3.217, 18.96], [9.465, 8.284, 20.986], [2.458, 8.611, 18.82], [7.711, 1.91, 19.329], [0.738, 1.995, 19.248], [7.676, 11.148, 17.595], [4.336, 11.002, 17.818], [5.971, 11.011, 21.19], [7.724, 10.689, 23.001], [5.946, 3.281, 18.919], [2.471, 5.755, 21.192], [5.163, 9.68, 14.819], [6.058, 8.484, 18.905], [9.468, 11.01, 21.18], [7.697, 4.392, 18.911], [2.466, 3.034, 20.996], [7.629, 5.309, 15.456], [4.221, 1.626, 21.481], [9.471, 9.538, 22.57], [0.719, 1.622, 21.469], [9.46, 3.038, 20.99], [0.205, 6.635, 15.188], [0.844, 4.496, 18.985], [7.731, 7.138, 19.253], [7.719, 2.996, 22.953], [4.221, 6.874, 21.48], [9.175, 9.779, 17.08], [2.472, 9.536, 22.574], [5.981, 8.289, 20.995], [2.474, 8.282, 20.991], [2.473, 11.007, 21.183], [4.215, 5.435, 23.012], [0.726, 9.603, 18.864], [4.226, 9.644, 19.279], [0.72, 8.241, 22.939], [4.184, 1.868, 19.38], [0.718, 5.965, 17.597], [7.61, 5.774, 17.408], [7.731, 8.245, 22.952], [5.97, 5.762, 21.198], [8.302, 2.255, 12.837], [7.719, 1.63, 21.475], [0.72, 6.869, 21.473], [4.233, 5.896, 17.782], [4.214, 2.992, 22.957], [5.787, 4.59, 17.285], [4.226, 8.242, 22.95], [7.72, 5.439, 23.008], [9.47, 5.756, 21.187], [4.24, 7.124, 19.349], [5.976, 9.539, 22.58], [9.466, 4.285, 22.579], [0.722, 10.683, 22.994], [3.008, 8.741, 14.929], [0.679, 9.471, 15.222], [7.139, 6.597, 13.354], [5.963, 3.842, 13.002], [9.495, 7.277, 17.285], [4.117, 4.429, 19.153], [7.772, 8.664, 14.722], [3.559, 4.06, 12.752], [0.9, 6.444, 13.569], [6.179, 3.089, 15.315], [2.859, 9.857, 17.141], [1.198, 2.924, 15.348], [3.855, 3.373, 14.975], [9.575, 3.834, 14.978], [8.36, 0.522, 12.318], [0.741, 11.217, 16.9], [2.546, 7.132, 17.317], [5.983, 9.897, 17.457]]}, "run_times": ["melt and quench of 2 cells with the learned potential PET-MAD, 64 runs (162 atoms): 2,434 to 6,188 s each on 4 vCPUs (AMD EPYC, Intel Xeon).", "r²SCAN relaxation, 128 runs (162 atoms): 106 to 1,242 s each on 16 vCPUs (AMD EPYC, Intel Xeon).", "HSE06 single point, 4 runs (162 atoms): 413 to 866 s each on 16 vCPUs (AMD EPYC, Intel Xeon)."]}